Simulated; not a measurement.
{"formula": "MnIF", "space_group": "P2_1/c", "property": "effective masses", "method": {"name": "r²SCAN+U+rVV10 without spin–orbit coupling or phonons, as the bare bands' conductivity masses, averaged over each edge's carriers at 300 K", "program": "The DFT code and BoltzTraP2 26.3.1"}, "notes": ["The layers lie in the bc plane.", "A carrier's mass is the harmonic mean over directions.", "The distance to the next band is the least at one k-point, among the states within 0.1 eV of the edge.", "Spin–orbit coupling on its heavy atoms can change the masses markedly.", "The moments are held in their order, which a real crystal may have lost at 300 K. Another order, even of nearly the same energy, can halve or double a heavy mass.", "Values are capped at 50 mₑ. A heavier mass is only rough, and the interpolation's noise can make it far too light.", "These masses can depend strongly on the U, and with the same U two codes differed by a quarter in one of our tests. Real carriers in such a crystal may hop as small polarons, which are left out.", "The remaining notes are on the crystal's structure and ground state.", "In our tests on five chlorides and bromides, the gap in r²SCAN with a U was up to 1.5 eV too narrow. We have tested no fluoride, whose gap may be several eV too narrow.", "With spin–orbit coupling a gap in r²SCAN+U+rVV10 is usually too narrow, so it needn't be nearer the real one than the gap without.", "r²SCAN+U+rVV10 can choose the wrong magnetic order, or give one to a crystal that really has none."], "caution": "Some of these results are doubtful; see the notes after them.", "values": {"electron_mass_mₑ": 7.5, "electron_masses_by_direction_mₑ": {"along b": 4.6, "along c": 6.1, "normal to the bc plane": "over 50"}, "electron_mass_within_layers_mₑ": 5.2, "electron_density_of_states_mass_mₑ": 8.8, "effective_density_of_conduction_states_at_300_K_per_cm3": 6.5e+20, "distance_to_the_next_conduction_band_of_its_spin_eV": 0.0, "hole_mass_mₑ": 7.4, "hole_masses_by_direction_mₑ": {"along b": 5.2, "at 5° from c": 5.8, "at 5° from the normal to the bc plane": 23}, "hole_mass_within_layers_mₑ": 5.5, "hole_density_of_states_mass_mₑ": 9.2, "effective_density_of_valence_states_at_300_K_per_cm3": 7e+20, "distance_to_the_next_valence_band_of_its_spin_eV": 0.0}, "structure": {"cell": {"a": 6.755, "b": 7.125, "c": 6.333, "beta": 110.11}, "sites": [["Mn", "4e", 0.02, 0.1347, 0.228], ["I", "4e", 0.3095, 0.0752, 0.6817], ["F", "4e", 0.097, 0.6366, 0.6301]], "relaxed_in": "r²SCAN+U+rVV10 (U = 1.7 eV on Mn)", "starting_structure": "a calculated one from the Alexandria database"}, "ground_state": {"method": "r²SCAN+U+rVV10", "program": "dft", "energy_above_hull_meV_per_atom": 53, "magnetic_order": "antiferromagnetic"}, "notes_on_the_results": {"notes": ["Electrons: 4.57 mₑ along b, 6.09 along c and 67 normal to the bc plane, with a harmonic mean of 7.54. Within the layers the mass runs from 4.57 mₑ along b to 6.09 along c, with a harmonic mean of 5.22. Their density-of-states mass, with all bands and valleys, is 8.76 mₑ. At the edge's own wavevector, the next band of its spin lies 0.04 eV higher. Among the states within 0.1 eV of the edge, that vertical distance falls to zero.", "The magnetic cell is twice as large as the crystal's primitive cell. That folds the bands, so the next band can be the same one, brought from another wavevector.", "The remaining notes are on the crystal's structure and ground state.", "The ground state's band edges weren't searched for again with spin–orbit coupling, so its gap with that may be too wide."], "on_the_method": {"known_error": "We have no test on magnets or on bands as narrow as its electrons' and holes', whose masses depend strongly on the functional and the U, and whose real carriers often hop as small polarons."}}, "run_times": {"this_property": ["r²SCAN+U+rVV10 single point with band energies, 7 runs (24 atoms, 72 k-points, spin-polarised): from 29 s (bands at 2 k-points) to 5.3 min (bands at 320 k-points) on 16 vCPUs (Intel Xeon), summing to 18 min.", "BoltzTraP2, band interpolation and Boltzmann transport (24 atoms, 20 bands, 491 irreducible k-points): 22 s on 4 vCPUs (AMD EPYC).", "Together these used 4.8 vCPU-hours."]}}